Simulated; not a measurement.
{"material": "amorphous Sn₆₈Zn₃₂ oxide", "nominal_atomic_percent": {"O": 62.69, "Sn": 25.37, "Zn": 11.94}, "how_its_cells_were_made": "The learned potential PET-MAD-S 1.6 cooled 6 melts of about 100 atoms (starting temperature 3300 to 3600 K) at 76 to 220 K/ps, with its pressure corrected to DFT's, to 45% of their starting temperature, and then to 300 K in a few ps. VASP, in r²SCAN+rVV10 without spin, then relaxed each glass's atoms and volume at 0 K. Springs kept the hot anions from pairing. So fast a quench leaves more disorder than a real glass has, and the composition may really crystallise or unmix.", "cell": "Number 1 of 6. One cell's values scatter about the glass's.", "atoms_in_the_cell": {"O": 62, "Sn": 25, "Zn": 12}, "structure": {"method": "A learned potential's quench, last relaxed in r²SCAN+rVV10 by our DFT code.", "cubic_cell_side_angstrom": 10.702, "positions_angstrom": {"O": [[6.02, 0.06, 9.77], [7.43, 8.37, 10.16], [8.44, 9.9, 4.12], [8.3, 10.11, 8.55], [5.48, 0.17, 4.58], [5.95, 9.86, 1.92], [9.12, 0.23, 0.24], [5.3, 4.85, 9.99], [3.09, 0.12, 8.09], [9.44, 3.78, 5.06], [4.9, 7.86, 8.21], [6.59, 2.46, 8.69], [8.91, 4.35, 2.33], [3.44, 9.08, 3.0], [7.87, 1.26, 6.22], [6.25, 2.61, 3.93], [1.56, 2.36, 7.42], [10.03, 7.68, 8.75], [3.83, 1.3, 2.44], [9.06, 6.38, 6.18], [0.44, 4.03, 9.64], [3.18, 6.65, 0.02], [3.87, 5.68, 6.98], [9.5, 1.71, 8.49], [0.61, 9.06, 0.18], [3.56, 3.77, 4.7], [10.67, 0.9, 5.66], [6.05, 4.56, 2.09], [2.99, 4.13, 8.79], [5.51, 10.4, 7.27], [0.89, 4.68, 6.74], [8.56, 1.77, 3.03], [9.04, 8.38, 1.43], [8.26, 3.17, 10.68], [0.82, 9.18, 3.39], [6.54, 1.68, 0.93], [0.48, 1.12, 2.89], [3.48, 9.86, 0.24], [6.99, 8.2, 6.54], [2.68, 0.91, 4.81], [8.73, 4.25, 7.81], [4.04, 1.84, 10.11], [1.4, 1.21, 10.38], [8.45, 5.67, 10.13], [4.31, 7.94, 5.34], [9.65, 6.92, 3.8], [5.47, 7.24, 1.0], [9.73, 9.06, 6.2], [2.04, 8.16, 8.67], [0.22, 3.11, 1.32], [6.85, 7.82, 3.58], [4.3, 2.34, 6.69], [0.91, 4.3, 3.87], [1.17, 7.02, 5.72], [2.1, 9.31, 6.06], [1.65, 6.75, 3.02], [4.0, 5.93, 2.93], [6.41, 5.4, 5.29], [3.0, 4.03, 1.16], [6.79, 5.86, 7.95], [0.17, 6.29, 0.78], [0.49, 10.27, 8.04]], "Sn": [[9.81, 4.58, 0.45], [1.95, 10.09, 9.65], [8.34, 8.0, 5.01], [7.1, 4.39, 9.29], [2.92, 3.92, 6.76], [2.43, 8.01, 4.38], [6.48, 9.11, 8.48], [7.03, 8.23, 1.57], [0.62, 8.29, 7.22], [10.59, 5.53, 5.12], [10.51, 3.35, 7.87], [4.56, 5.41, 1.04], [4.36, 1.89, 4.41], [4.89, 1.32, 8.32], [7.8, 1.31, 9.88], [0.04, 7.65, 2.27], [4.87, 0.55, 0.87], [7.31, 3.11, 2.08], [9.37, 9.04, 10.17], [7.33, 0.86, 4.41], [9.35, 0.26, 7.05], [10.25, 2.97, 3.3], [5.55, 6.69, 6.55], [2.29, 3.04, 10.3], [1.77, 0.59, 6.53]], "Zn": [[8.7, 6.39, 8.16], [1.36, 7.05, 10.16], [5.26, 4.91, 3.92], [3.76, 8.2, 1.23], [5.26, 9.08, 3.84], [2.27, 0.14, 2.98], [2.42, 4.82, 2.91], [3.93, 9.18, 6.99], [3.92, 6.0, 8.96], [10.65, 1.16, 0.97], [10.28, 10.5, 4.04], [7.9, 4.49, 6.02]]}}, "density": {"method": "The volume that VASP's r²SCAN+rVV10 gave after the learned potential's quench.", "known_error": "It was 4% from the measured density (root mean square) in 45 oxide glasses and dense films.", "g_per_cm3": 6.43}, "thermal_conductivity": {"method": "Calculated by the harmonic theory of Allen and Feldman, in r²SCAN+rVV10 without spin, by our plane-wave PAW DFT code. That relaxed the cell's atoms again at its volume, to 0.003 eV/Å, and found its force constants by perturbation theory, at 500 eV and Γ. They were interpolated to 4×4×4 wavevectors, with the long-ranged forces of the Born charges. A mode's diffusivity sums its couplings to the others by the heat flux, and we gave that sum's delta function a Gaussian's standard deviation of 1.1 meV, which is four spacings of the lower half of the modes. The modes have Bose–Einstein statistics, and the structure is frozen at every temperature. Anharmonicity, the long free paths of sound waves, any electrons' heat and a film's interfaces are left out.", "known_error": "It usually reads low, and it failed its check on films. For about 55 bulk oxide glasses at room temperature, it gave a median 0.8 of the measured value, and 0.65 to 1.1 for eight in ten. About a quarter of those were measured as diffusivities, which we multiplied by our own heat capacities. For 19 oxide and nitride films the median was 0.8 too, but that range was 0.5 to 1.6, and it predicted the changes between one laboratory's films no better than assuming none. In–Zn and In–Ga–Zn oxides read 0.45 to 0.75, and no oxide of Hf or Zr could be checked. Other temperatures are nearly unchecked, and the cold values can be much lower still, as Si₃N₄'s was at 100 K.", "at_300_k_w_per_m_k": 0.8, "along_x_y_and_z_at_300_k_w_per_m_k": [0.909, 0.763, 0.728], "by_temperature_w_per_m_k": {"100 K": 0.425, "150 K": 0.573, "200 K": 0.677, "250 K": 0.749, "300 K": 0.8, "400 K": 0.862, "500 K": 0.896, "600 K": 0.916}}, "dielectric_response": {"method": "Perturbation theory in r²SCAN+rVV10 by our DFT code, on a shifted 2×2×2 mesh, with the ions' part from the harmonic modes at Γ. One soft mode can dominate that part in a cell.", "known_error": "These weren't themselves checked against measurements. In 356 oxide cells both constants were a median 2% above those of a method in VASP, whose static constant erred by about 25% against measured oxides. That one was 1.6 to 1.8 times too high for five of nine films with much La or Zr, and only 0.4 to 0.6 of the four highest measured constants, those of Nb₂O₅, SrTa₂O₆, LaLuO₃ and a bismuth borate.", "electronic_dielectric_constant": 4.29, "static_dielectric_constant": 13.2, "mean_born_charges_e": {"O": -2.08, "Sn": 4.09, "Zn": 2.21}}, "notes_on_the_results": {"remarks": ["1 of the 6 melts showed Bragg peaks at first, and ended amorphous only when cooled again, faster."]}, "run_times": ["r²SCAN+rVV10 relaxation, perturbation theory with a field and Allen–Feldman sums in our DFT code (99 atoms): 477 s on 16 vCPUs (AMD EPYC)."]}